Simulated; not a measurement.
{"formula": "K6HgSe4", "space_group": "P6_3mc", "property": "Bader charges", "method": {"name": "r²SCAN+rVV10, with Bader's analysis of the density", "program": "our DFT code", "known_error": "In our tests on over 100 crystals, our DFT code's and VASP's mean charges of an element differed by 0.01 e in the median, and by about 0.3 e at most, in perchlorates, where our DFT code's match a calculation with all the electrons."}, "notes": ["A Bader charge is not an oxidation state: in a salt it's usually smaller, and in an alloy it also counts how the atoms share the space.", "Our own script averages the atoms' charges, and gives any maximum of the density on a bond between two like atoms of a non-metal or metalloid to those atoms.", "The values leave out spin–orbit coupling.", "The remaining notes are on the crystal's structure and ground state.", "The gap in r²SCAN+rVV10 is typically 20 to 30% too narrow, by our tests."], "structure": {"cell": {"a": 10.352, "c": 7.795}, "sites": [["K", "6c", 0.1495, 0.8505, 0], ["K", "6c", 0.4754, 0.5246, 0.3227], ["Hg", "2b", "1/3", "2/3", 0.6974], ["Se", "2b", "1/3", "2/3", 0.0481], ["Se", "6c", 0.1893, 0.8107, 0.5937]], "relaxed_in": "r²SCAN+rVV10", "starting_structure": "a calculated one from the Materials Project"}, "values": {"mean_charges_e": {"K": 0.78, "Hg": 0.27, "Se": -1.24}, "mean_basin_volumes_Å3": {"K": 22.9, "Hg": 25.7, "Se": 46.0}}, "ground_state": {"method": "r²SCAN+rVV10", "program": "our DFT code", "energy_above_hull_meV_per_atom": 0, "magnetic_order": "none"}, "notes_on_the_results": {"notes": ["The basins leave out 4% of the cell, where the density is under 0.001 electrons per bohr³."]}, "run_times": {"this_property": ["Our DFT code, r²SCAN+rVV10 single point with Bader charges (22 atoms, 80 k-points): 24 s on 16 vCPUs (AMD EPYC)."]}}